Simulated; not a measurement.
{"formula": "Bi4Se3S3", "space_group": "Pmc2_1", "property": "point defect", "of": {"defect": "N on Se's site", "site": ["Se", "2a", 0, 0.0469, 0.7099]}, "method": {"name": "r²SCAN+rVV10 supercell at one k-point, searched from several starting structures in PBEsol, corrected for its size, and set against HSE06's band edges", "program": "VASP 6.6.1, with our DFT code for the band edges and the permittivity, and pydefect 0.10.1 for the correction", "known_error": "Twenty-four acceptors' levels were 0.26 eV from measured ones on average, and mostly too deep; formation energies were 0.5 eV off for Schottky and Frenkel pairs, nearly all in halides, and a like calculation of neutral oxygen vacancies was 0.8 eV off."}, "notes": ["Charges from +3 to −1 were calculated, in a supercell of 60 atoms whose images lie 11.3 Å apart. There, at one mean-value k-point, away from Γ, VASP relaxed 18 defect structures with PBEsol, and then, with r²SCAN+rVV10, the best at each charge that the defect held. A relaxation stops, often at its first step in the second functional, once it is predicted to gain under 4 meV more in the first or 8 meV in the second, and that gain is counted. One that runs out of steps may have up to 50 meV left. The size correction (after Kumagai and Oba) uses a static permittivity of 20 to 107 by axis. Of three sites it is on the one that is lowest at a charge of −1, by 0.26 and 0.31 eV in PBEsol. Its other charges were started only there, and on another site its levels may differ.", "N₂ is taken as no richer than at 1000 K and 1 bar, and all else is at 0 K.", "Only the nearest neighbours are listed, so longer bonds may be left out.", "The remaining notes are on the crystal's structure and ground state.", "Without spin–orbit coupling, the gap in r²SCAN+rVV10 of a compound of Pb, Bi or Po can be far wider than the real one, as it is in PbTe and Bi₂Te₃.", "With spin–orbit coupling a gap in r²SCAN+rVV10 is usually too narrow, so it needn't be nearer the real one than the gap without."], "caution": "Some of these results are doubtful; see the notes after them.", "values": {"host_band_gap_eV": 1.68, "stable_charges": [3, -1], "further_charges_may_be_stable": true, "transition_levels": [{"charges": "+3/-1", "above_valence_band_eV": 0.4, "below_conduction_band_eV": 1.29}], "formation_energy_with_fermi_level_at_valence_band_top_eV": {"+3": 2.11, "-1": 3.7}, "formation_energy_with_fermi_level_in_mid_gap_eV": 2.86, "growth_for_these_energies": {"favours_the_defect": "most", "chemical_potentials_from_elements_at_0_K_eV": {"N": -1.03, "Se": -0.73}, "in_equilibrium_with": ["the phases into which the crystal would decompose, in its place", "elemental Bi", "N₂ gas at 1000 K and 1 bar", "solid Bi₂S₃ from the Materials Project", "solid Bi₂Se₂S (structure by analogy)"]}}, "structure": {"cell": {"a": 4.062, "b": 11.312, "c": 11.572}, "sites": [["Bi", "2a", 0, 0.0877, 0], ["Bi", "2a", 0, 0.2911, 0.3265], ["Bi", "2b", 0.5, 0.2114, 0.6505], ["Bi", "2b", 0.5, 0.4215, 0.9702], ["Se", "2a", 0, 0.0469, 0.7099], ["Se", "2a", 0, 0.3846, 0.5433], ["Se", "2b", 0.5, 0.1177, 0.4337], ["S", "2a", 0, 0.3075, 0.8651], ["S", "2b", 0.5, 0.1991, 0.1063], ["S", "2b", 0.5, 0.4456, 0.2738]], "relaxed_in": "r²SCAN+rVV10", "starting_structure": "a calculated one from the Materials Project"}, "ground_state": {"method": "r²SCAN+rVV10", "program": "our DFT code", "energy_above_hull_meV_per_atom": 11, "magnetic_order": "none"}, "notes_on_the_results": {"notes": ["Aligned by the mean electrostatic potential, HSE06's valence-band top lies 0.23 eV below r²SCAN+rVV10's, and its conduction-band bottom 0.08 eV above r²SCAN+rVV10's, whose gap is 1.38 eV with the supercell's settings. These values leave out spin–orbit coupling, which narrows the ground state's gap by 0.51 eV. Unless it is said below, a deep level stays put while those edges move, so its depth changes by that edge's shift.", "The level (+3/−1) is where those two charges cross, but the charge +2 may be stable between them, since its electron might trap itself in so polar a crystal, and no distortion that would trap it was calculated. Whatever that state's energy, the charges +3 and +1 cross 0.96 eV above the valence-band top and 0.72 eV below the conduction-band bottom. The charge of −1 may not be stable at all, since the state at a charge of +2 may lie lower.", "At a charge of −1, it has 3 Bi at 2.23 Å and 1 S at 3.40 Å, where Se had 4 Bi at 2.84 to 3.39 Å and 1 S at 3.45 Å (of which 1 Bi is now 3.88 Å away), and lies 0.6 Å off the site. At a charge of +3, it has 4 Bi at 2.29 to 2.47 Å and 1 S at 3.13 Å, where Se had 4 Bi at 2.84 to 3.39 Å and 1 S at 3.45 Å, and lies 0.5 Å off the site, and one Se atom has moved 1.4 Å off its site, and one S and one Se have formed a bond of 2.20 Å.", "These energies put the crystal 11 meV per atom above its competing phases of other formulas, which is within the functional's error, so it is taken as level with them, which narrows the chemical potentials' range or fixes them.", "These further numbers aren't settled. A state at a charge of +2 isn't counted, since this method can't put a further, loosely held hole on the same footing as the trapped first one. If it is counted, then by r²SCAN+rVV10's own states, at +3, +2, +1 and −1, without the trapped one, (+3/−1) lies 0.40 eV above the valence-band top, and the metastable (+3/+2) lies 0.78 eV above the valence-band top. A carrier in a wide orbital is counted from its band edge there, and moves with it from r²SCAN to HSE06. The energy of so spread a hole depends on the cell. At its one k-point, the perfect crystal's highest filled level lies 0.11 eV below the valence-band top. The distortion that traps the hole costs 0.49 eV, so that its light would peak at 1.10 eV.", "With the Fermi level at the valence-band top, the formation energy is 4.03 eV at a charge of +1 and 3.60 eV at 0. By these runs those charges are never stable."]}, "run_times": {"this_property": ["Our DFT code, r²SCAN single point, 2 runs (20 atoms): 25 s (20 k-points) and 49 s (84 k-points) on 4 vCPUs (AMD EPYC).", "Our DFT code, r²SCAN single point with band energies, 2 runs (20 atoms, 20 k-points): 19 s (bands at 18 k-points) and 28 s (bands at 59 k-points) on 16 vCPUs (AMD EPYC).", "Our DFT code, r²SCAN single point with band energies, 2 runs (20 atoms): 31 s (20 k-points, bands at 7 k-points) and 41 s (63 k-points, bands at 4 k-points) on 4 vCPUs (AMD EPYC).", "Our DFT code, HSE06 single point with band energies (20 atoms, 32 k-points, bands at 3 k-points): 3.5 min on 32 vCPUs (AMD EPYC).", "Our DFT code, r²SCAN DFPT Γ-point phonons, permittivity and Born charges with their ground state (20 atoms, 40 k-points, further k-points of its own for the field's response): 5.7 min on 16 vCPUs (AMD EPYC).", "pydefect, finite-size charge corrections, 22 runs: 2 to 5 s each on 4 vCPUs, summing to 60 s.", "Its runs, timed or not, include those on the perfect crystal, and any on an element, but not those behind its hull of competing phases."]}}